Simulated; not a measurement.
{"formula": "Ca2MoN3", "space_group": "P-1", "property": "electric field gradients and quadrupole couplings", "method": {"name": "r²SCAN", "program": "dft", "known_error": "In our tests on 74 crystals, 83 quadrupole couplings of various elements lay typically 10% from the measured ones, and within 25% four times in five, though small ones can be far off."}, "notes": ["The gradients are for atoms at rest. Vzz is the tensor's principal value of largest size. A coupling is the size of eQVzz/h, for the isotope's tabulated quadrupole moment Q (Stone, IAEA, INDC(NDS)-0833, 2021). A site's number counts its element's sites in the structure's order.", "The remaining notes are on the crystal's structure and ground state.", "The gap in r²SCAN is typically 20 to 30% too narrow, by our tests."], "caution": "Some of these results are doubtful; see the notes after them.", "values": {"sites": {"Ca1": {"Vzz_1e21_V_per_m2": 2.13, "asymmetry": 0.08, "isotope": "43Ca", "quadrupole_coupling_size_MHz": 2.11, "highest_NQR_line_MHz": 0.451}, "Ca2": {"Vzz_1e21_V_per_m2": 1.75, "asymmetry": 0.81, "isotope": "43Ca", "quadrupole_coupling_size_MHz": 1.72, "highest_NQR_line_MHz": 0.343}, "Mo": {"Vzz_1e21_V_per_m2": -10.7, "asymmetry": 0.41, "isotope": "95Mo", "quadrupole_coupling_size_MHz": 5.71, "highest_NQR_line_MHz": 1.66}, "N1": {"Vzz_1e21_V_per_m2": -3.01, "asymmetry": 0.9, "Vzz_axis": "towards a neighbouring Mo", "isotope": "14N", "quadrupole_coupling_size_MHz": 1.49, "highest_NQR_line_MHz": 1.45}, "N2": {"Vzz_1e21_V_per_m2": -1.55, "asymmetry": 0.95, "Vzz_axis": "at 48° to its shortest bond (to Mo)", "isotope": "14N", "quadrupole_coupling_size_MHz": 0.765, "highest_NQR_line_MHz": 0.755}, "N3": {"Vzz_1e21_V_per_m2": -2.9, "asymmetry": 0.95, "Vzz_axis": "towards a neighbouring Mo", "isotope": "14N", "quadrupole_coupling_size_MHz": 1.43, "highest_NQR_line_MHz": 1.41}}}, "structure": {"cell": {"a": 5.768, "b": 5.921, "c": 6.493, "alpha": 72.14, "beta": 67.89, "gamma": 63.08}, "sites": [["Ca", "2i", 0.0857, 0.1948, 0.1894], ["Ca", "2i", 0.3467, 0.5578, 0.2895], ["Mo", "2i", 0.3452, 0.0625, 0.6983], ["N", "2i", 0.0759, 0.3751, 0.7604], ["N", "2i", 0.3121, 0.8823, 0.4941], ["N", "2i", 0.4267, 0.8179, 0.9359]], "relaxed_in": "r²SCAN", "starting_structure": "a guess, made by putting other elements into another crystal's structure, and relaxing or resizing it with learned potentials"}, "ground_state": {"method": "r²SCAN", "program": "dft", "energy_above_hull_meV_per_atom": 68, "magnetic_order": "none"}, "notes_on_the_results": {"notes": ["By Löwdin's projections, N1's p orbital along the axis of Vzz holds 1.41 electrons, and the two across it 1.39 each on average; N2's p orbital along the axis of Vzz holds 1.43 electrons, and the two across it 1.39 each on average; N3's p orbital along the axis of Vzz holds 1.39 electrons, and the two across it 1.37 each on average. These counts move charge from anions to cations, so they compare only between sites with like neighbours, and to about 0.03 electron. In our tests an imbalance of under 0.2 electron followed the gradient poorly.", "Where the asymmetry is near 1, Vzz's sign and axis say little.", "The remaining notes are on the crystal's structure and ground state.", "Learned potentials relaxed some other structures of this formula and put them higher, and DFT didn't calculate them, so one may still be lower."]}, "run_times": {"this_property": ["r²SCAN single point with electric field gradients (12 atoms, 210 k-points): 6 s on 16 vCPUs (AMD EPYC).", "r²SCAN single point (12 atoms, 210 k-points): 11 s on 16 vCPUs (AMD EPYC).", "Together these used 4.5 vCPU-minutes."]}}